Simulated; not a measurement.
{"formula": "ScZr4N", "space_group": "C2/c", "property": "Bader charges", "method": {"name": "r²SCAN, with Bader's analysis of the density", "program": "our DFT code", "known_error": "In our tests on over 100 crystals, our DFT code's and VASP's mean charges of an element differed by 0.01 e in the median, and by about 0.3 e at most, in perchlorates, where our DFT code's match a calculation with all the electrons."}, "notes": ["Sites are numbered by element in the order of the structure's list, and are given only where an element's atoms differ by 0.05 e or more.", "A Bader charge is not an oxidation state: in a salt it's usually smaller, and in an alloy it also counts how the atoms share the space.", "Our own script averages the atoms' charges, and gives any maximum of the density on a bond between two like atoms of a non-metal or metalloid to those atoms.", "Electrons between the atoms, as in an electride, count as an atom's unless the density has a maximum there."], "values": {"mean_charges_e": {"Sc": 1.13, "Zr": 0.21, "N": -1.99}, "charges_of_unlike_sites_e": {"Zr1": -0.15, "Zr2": 0.58}, "mean_basin_volumes_Å3": {"Sc": 14.9, "Zr": 23.7, "N": 12.1}}, "structure": {"cell": {"a": 14.46, "b": 5.606, "c": 6.203, "beta": 103.92}, "sites": [["Sc", "4e", 0, 0.082, 0.25], ["Zr", "8f", 0.1046, 0.4271, 0.9482], ["Zr", "8f", 0.204, 0.0686, 0.6689], ["N", "4c", 0.25, 0.25, 0]], "relaxed_in": "r²SCAN", "starting_structure": "a calculated one from the Alexandria database"}, "ground_state": {"method": "r²SCAN", "program": "our DFT code", "energy_above_hull_meV_per_atom": 64, "magnetic_order": "none"}, "run_times": {"this_property": ["Our DFT code, r²SCAN single point with Bader charges (12 atoms, 405 k-points): 23 s on 16 vCPUs (AMD EPYC)."]}}